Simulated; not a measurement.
{"formula": "ScTi4Zn5", "space_group": "P4/mmm", "property": "orbital make-up of the electronic states", "method": {"name": "r²SCAN, with Löwdin's projections of the states", "program": "our DFT code", "known_error": "In our tests on 61 crystals, our DFT code and VASP agreed within 0.05 eV on a centre and 1 point on a share nine times in ten, but another choice of orbitals often changes a share by 10 to 60% of itself, and typically moves a centre by 0.1 eV, or by 0.3 for an early metal's d and 0.7 for a metal's p."}, "notes": ["Our DFT code projects the states on free atoms' orbitals, made orthogonal by Löwdin's method, and our own script averages over energy, so counts and shares are approximate.", "A shell's centre is the mean energy of the middle 80% of its filled states, over all its element's atoms, and its marks are the means around their 10% and 90% points. Its count includes its share of the bonds, so a formally empty shell has one too.", "In our tests against measurement (in arXiv:1505.05245 and arXiv:2007.11150), r²SCAN put the d states of Zn and Cd 1.6 to 3.2 eV too high.", "Energies are from the Fermi level, and states are counted down to −17 eV. A shell may have gaps between its marks, so its centre is a mean and needn't be a level. Weight in a distant band can pull a mark far out, and the centre too.", "Densities of states are of both spins, and are converged to about 5%, except beside narrow peaks and in dips. Those at the Fermi level are averaged over about 0.1 eV, so beside a steep edge they take in its tail.", "The rest of the states lies in shells that aren't named, such as most elements' outer s, or in no orbital, as between the atoms. Most metals' empty p shells aren't projected on, so their neighbours' counts and shares take in part of that weight.", "The d shell of Sc is wide enough to take in part of the neighbours' states, so its weight in the filled states and at the Fermi level can be too high.", "The remaining notes are on the crystal's structure and ground state.", "r²SCAN can give a metal moments that are too large, or that the real one lacks, and can choose the wrong order."], "caution": "The crystal's structure or ground state is in some doubt; see the notes after the results.", "values": {"filled_shells": {"Sc 3d": {"electrons_per_atom": 2.2, "centre_eV": -1.65, "lower_mark_eV": -4.9, "upper_mark_eV": -0.3}, "Ti 3d": {"electrons_per_atom": 3.2, "centre_eV": -1.57, "lower_mark_eV": -4.6, "upper_mark_eV": -0.4}, "Zn 3d": {"electrons_per_atom": 9.9, "centre_eV": -7.4, "lower_mark_eV": -7.6, "upper_mark_eV": -7.1}}, "states_at_the_fermi_level_per_eV_per_atom": 0.36, "mean_states_per_eV_per_atom_in_ranges_from_the_fermi_level": {"−1.5 to 0 eV": 0.73, "−0.3 to 0 eV": 0.41, "0 to 0.3 eV": 0.59, "0 to 1.5 eV": 1.05}, "shares_at_the_fermi_level_percent": {"Ti 3d": 70, "Sc 3d": 14, "Zn 3d": 1, "the rest": 15}, "states_at_the_fermi_level_per_eV_per_atom_of_its_element": {"Sc 3d": 0.51, "Ti 3d": 0.64, "Zn 3d": 0.008}}, "structure": {"cell": {"a": 3.198, "c": 15.615}, "sites": [["Sc", "1a", 0, 0, 0], ["Ti", "2g", 0, 0, 0.2086], ["Ti", "2g", 0, 0, 0.4022], ["Zn", "1d", 0.5, 0.5, 0.5], ["Zn", "2h", 0.5, 0.5, 0.1113], ["Zn", "2h", 0.5, 0.5, 0.3057]], "relaxed_in": "r²SCAN", "starting_structure": "a calculated one from the Alexandria database"}, "ground_state": {"method": "r²SCAN", "program": "our DFT code", "energy_above_hull_meV_per_atom": 34, "magnetic_order": "antiferromagnetic"}, "notes_on_the_results": {"notes": ["Within 1.5 eV of the Fermi level the density of states, per eV and atom and averaged over about 0.1 eV, is highest (1.49) at +1.40 eV. Within 1.5 eV of the Fermi level it is lowest (0.36) at the Fermi level.", "The remaining notes are on the crystal's structure and ground state.", "In its magnetic order, a distortion strains the crystal by up to 0.9%, which is averaged out in the structure that is given."]}, "run_times": {"this_property": ["Our DFT code, r²SCAN single point with density of states (20 atoms, 198 k-points, 1,050-point k-mesh for the density of states, spin-polarised): 3.5 min on 16 vCPUs (AMD EPYC)."]}}